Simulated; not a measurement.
{"formula": "CsBa2SnS4", "space_group": "Cmcm", "property": "Mössbauer parameters", "of": {"nucleus": "119Sn"}, "method": {"name": "r²SCAN+rVV10", "program": "dft", "known_error": "In our tests its isomer shifts missed 27 measured ones by 0.12 mm/s on average, and its splittings were typically a quarter off, and too large for tin(II)."}, "notes": ["The parameters are for atoms at rest. Velocities are for the γ ray of 23.87 keV. The splitting has the sign of eQVzz, for the excited level's tabulated quadrupole moment Q of −132 mb (Stone, IAEA, INDC(NDS)-0833, 2021).", "The isomer shift is against CaSnO₃ or SnO₂, from the density at the nucleus by a straight line that is fitted to the measured shifts of 27 sites. How well it ranks similar crystals hasn't been tested.", "Spin–orbit coupling is left out, which can move the gradients at and beside Sn. In our tests it moved some heavy elements' by next to nothing, and Bi's in Bi₂Se₃ by over half.", "Where the asymmetry is near 1, the signs and Vzz's axis say little."], "structure": {"cell": {"a": 4.692, "b": 15.336, "c": 15.051}, "sites": [["Cs", "4c", 0, 0.1091, 0.25], ["Ba", "8f", 0, 0.3723, 0.042], ["Sn", "4c", 0, 0.8479, 0.25], ["S", "4a", 0, 0, 0], ["S", "4c", 0, 0.4159, 0.25], ["S", "8f", 0, 0.2524, 0.6232]], "relaxed_in": "r²SCAN+rVV10", "starting_structure": "a calculated one from the Alexandria database"}, "values": {"sites": {"Sn": {"isomer_shift_mm_per_s": 2.2, "quadrupole_splitting_mm_per_s": 0.73, "Vzz_1e21_V_per_m2": -7.9, "asymmetry": 0.83, "Vzz_axis": "along b"}}}, "ground_state": {"method": "r²SCAN+rVV10", "program": "dft", "energy_above_hull_meV_per_atom": 69, "magnetic_order": "none"}, "notes_on_the_results": {"notes": ["By Löwdin's projections, Sn's valence shell holds 1.38 s and 1.98 p electrons, of which the p orbital along the axis of Vzz holds 0.72 electrons, and the two across it 0.63 each on average. These counts move charge from anions to cations, so they compare only between sites with like neighbours, and to about 0.03 electron. In our tests an imbalance of under 0.2 electron followed the gradient poorly. In a few test crystals an s electron was worth about +3.6 mm/s of shift, and a p electron −0.4."]}, "run_times": {"this_property": ["r²SCAN+rVV10 single point with electric field gradients, 2 runs (16 atoms): 33 s (192 k-points) and 38 s (432 k-points) on 16 vCPUs (Intel Xeon).", "r²SCAN+rVV10 single point (16 atoms, 192 k-points): 54 s on 16 vCPUs (Intel Xeon).", "Together these used 33 vCPU-minutes."]}}